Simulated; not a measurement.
{"material": "amorphous Ti₈₃Si₁₇ oxide", "family": "optical oxide films and glasses", "design": {"base": "Ti", "second": "Si", "second_percent": 17, "third": null, "third_percent": 0, "fourth": null, "fourth_percent": 0}, "nominal_atomic_percent": {"O": 66.67, "Si": 5.67, "Ti": 27.67}, "method": "One cell of this glass, which learned potentials quenched from the melt and DFT then relaxed. One cell's values scatter about the glass's. Springs kept the hot anions from pairing. So fast a quench leaves more disorder than a real glass has, and the composition may really crystallise or unmix. VASP then calculated the cells in r²SCAN+rVV10 at one k-point, without spin. A cell counts as relaxed if no force is over 0.15 eV/Å. A learned potential proposes how the ions follow a strain or a field, and directions in which it slides are pinned. That can leave one cell's modulus a fifth too high. The moduli are Voigt's averages, an upper bound. Neighbours are counted within 1.32 times the cation's usual distance to its three nearest anions, and their means are over the cations. The mean bond length averages each kind of bond's median. The formation energy is from the elements' crystals and molecules, whose runs had their own cutoff and k-meshes, with no correction. The electrons' responses are plain r²SCAN's. The spectrum is of independent electrons on a finer mesh, with the empty bands raised by HSE06's shift. Tauc's line is fitted where α is 30,000 to 200,000 per cm, and no gap is given where it ends well below the cells' lowest transitions. The index is at 633 nm, from ε∞ in a finite field, with that spectrum's dispersion.", "check_against_measurements": {"summary": "Against measurements on dense films and bulk glasses of oxides and oxynitrides, this method's mean error, and its root-mean-square error in a change, were: density 1% low and 5% (45 cases); Young's modulus 18% low and 21% (29 cases); index 1% high and 3% (34 cases); dielectric constant κ 3% low and 37% (76 cases); Tauc gap 13% low and 23% (31 cases, and 1 with no value). Over amorphous materials of all sorts, they were 1% high and 2% for 50 bond lengths, and 1% high and 13% for 53 coordination numbers. No formation energy or thermal conductivity was compared.", "properties": {"density": {"bar": "met", "least_change_taken_as_resolved": "12%"}, "Young's modulus": {"bar": "missed, with an error in a change of 21% (23% among films), against a bar of 11% and 64% for predicting no change", "least_change_taken_as_resolved": "26%"}, "refractive index": {"bar": "missed, with an error in a change of 4.1% among films, against a bar of 3.5% and 19% for predicting no change", "least_change_taken_as_resolved": "7%"}, "dielectric constant κ": {"bar": "missed, with an error in a change of 37% (45% among films), against a bar of 15% and 90% for predicting no change", "least_change_taken_as_resolved": "57%"}, "Tauc gap": {"bar": "missed, with an error in a change of 23%, against a bar of 9% and 39% for predicting no change", "least_change_taken_as_resolved": "26%"}, "mean bond length": {"bar": "missed, with an error in a change of 2.7% among films, against a bar of 2% and 22% for predicting no change", "least_change_taken_as_resolved": "4%"}, "mean coordination number": {"bar": "missed, with an error in a change of 13% (15% among films), against a bar of 10% and 69% for predicting no change", "least_change_taken_as_resolved": "17%"}}}, "atoms_in_the_cell": {"O": 68, "Si": 6, "Ti": 28}, "density_g_per_cm3": 3.696, "youngs_modulus_gpa": 110.08, "mean_coordination": 5.353, "mean_bond_length_angstrom": 1.889, "formation_energy_ev_per_atom": -3.21, "bulk_modulus_gpa": 93.528, "shear_modulus_gpa": 42.214, "failures": [], "structure_from_the_learned_potential": {"cubic_cell_side_angstrom": 10.506, "positions_angstrom": {"O": [[4.769, 5.384, 8.446], [0.42, 3.11, 8.979], [1.163, 0.352, 5.201], [6.579, 2.565, 5.899], [3.3, 10.0, 0.031], [0.69, 1.095, 0.375], [5.135, 2.457, 3.674], [2.272, 0.836, 8.591], [7.971, 0.406, 8.916], [0.714, 6.034, 10.073], [8.848, 10.274, 0.834], [0.347, 9.338, 2.053], [3.739, 2.018, 0.96], [7.756, 3.029, 3.192], [3.624, 5.924, 1.36], [5.712, 6.808, 0.693], [9.357, 7.522, 1.355], [2.289, 5.615, 4.277], [6.586, 1.591, 0.816], [9.102, 1.374, 5.434], [9.802, 4.593, 3.31], [6.163, 7.146, 6.462], [5.249, 4.137, 1.4], [3.644, 9.518, 7.512], [0.753, 2.978, 4.391], [8.8, 3.991, 5.48], [7.024, 4.771, 7.246], [4.95, 0.434, 2.402], [7.278, 8.318, 2.207], [7.425, 0.142, 3.103], [4.34, 4.441, 5.954], [8.622, 9.359, 6.738], [2.054, 5.395, 7.169], [5.606, 9.336, 0.404], [8.417, 8.298, 9.564], [6.203, 9.214, 7.703], [4.842, 0.729, 6.21], [6.949, 6.477, 9.154], [5.389, 1.157, 9.168], [6.551, 4.931, 4.66], [6.584, 3.735, 9.543], [4.323, 8.311, 2.446], [9.888, 1.627, 2.607], [1.167, 6.201, 2.214], [3.29, 7.671, 9.403], [9.682, 9.224, 4.159], [2.089, 8.278, 4.093], [2.909, 4.002, 9.67], [3.803, 7.289, 5.835], [10.326, 0.566, 8.133], [8.25, 2.514, 7.765], [2.235, 0.366, 2.686], [0.41, 3.641, 1.154], [7.12, 5.673, 2.149], [4.777, 6.124, 3.43], [0.278, 6.851, 5.312], [2.602, 3.53, 2.505], [8.285, 6.919, 4.315], [3.883, 2.643, 7.419], [5.666, 9.138, 4.669], [8.777, 6.916, 7.071], [0.705, 9.051, 9.976], [1.443, 8.116, 7.306], [2.311, 8.136, 1.302], [8.728, 5.328, 0.003], [1.276, 2.407, 6.802], [8.946, 2.514, 0.105], [3.046, 2.057, 4.752]], "Si": [[6.325, 5.062, 8.658], [1.544, 1.906, 5.315], [5.391, 5.697, 1.906], [10.188, 2.137, 1.123], [0.967, 1.761, 8.258], [7.717, 3.501, 6.566]], "Ti": [[3.532, 1.801, 2.838], [4.184, 8.057, 0.472], [7.405, 2.111, 9.644], [8.771, 0.617, 7.076], [1.957, 6.808, 6.046], [6.626, 1.728, 2.672], [4.119, 0.839, 7.866], [1.141, 4.613, 3.234], [1.698, 10.178, 0.984], [1.012, 9.666, 3.824], [0.629, 7.356, 0.807], [10.314, 4.459, 10.107], [8.814, 9.297, 2.431], [4.812, 2.539, 5.615], [9.298, 7.765, 5.541], [9.353, 2.651, 4.15], [8.054, 5.241, 3.738], [7.47, 7.841, 7.863], [7.766, 6.784, 0.511], [4.977, 0.521, 0.369], [5.071, 8.748, 6.379], [2.265, 8.939, 8.628], [2.911, 6.965, 2.948], [9.322, 9.85, 9.718], [3.366, 4.4, 7.91], [5.212, 5.903, 5.333], [3.5, 3.962, 0.86], [5.824, 9.282, 2.922]]}}, "structure_relaxed_by_dft": {"cubic_cell_side_angstrom": 10.527, "positions_angstrom": {"O": [[4.79, 5.396, 8.439], [0.435, 3.114, 9.015], [1.16, 0.365, 5.209], [6.579, 2.574, 5.903], [3.312, 10.018, 0.042], [0.694, 1.101, 0.375], [5.144, 2.461, 3.681], [2.286, 0.839, 8.608], [8.004, 0.409, 8.946], [0.723, 6.049, 10.087], [8.868, 10.278, 0.848], [0.354, 9.383, 2.061], [3.746, 2.031, 0.962], [7.769, 3.026, 3.204], [3.636, 5.96, 1.362], [5.731, 6.825, 0.693], [9.383, 7.552, 1.368], [2.289, 5.634, 4.273], [6.6, 1.588, 0.824], [9.118, 1.38, 5.458], [9.815, 4.607, 3.313], [6.164, 7.165, 6.483], [5.248, 4.149, 1.412], [3.667, 9.528, 7.551], [0.743, 2.99, 4.408], [8.805, 3.993, 5.475], [7.057, 4.782, 7.261], [4.957, 0.432, 2.406], [7.276, 8.33, 2.21], [7.445, 0.137, 3.105], [4.347, 4.44, 5.957], [8.653, 9.365, 6.783], [2.065, 5.404, 7.177], [5.619, 9.354, 0.411], [8.436, 8.313, 9.586], [6.221, 9.251, 7.702], [4.831, 0.729, 6.221], [6.976, 6.495, 9.169], [5.411, 1.155, 9.192], [6.563, 4.957, 4.678], [6.609, 3.755, 9.563], [4.327, 8.328, 2.445], [9.914, 1.649, 2.607], [1.18, 6.199, 2.197], [3.278, 7.678, 9.432], [9.712, 9.223, 4.163], [2.075, 8.292, 4.091], [2.931, 4.02, 9.688], [3.803, 7.311, 5.83], [10.356, 0.582, 8.142], [8.255, 2.506, 7.774], [2.249, 0.365, 2.69], [0.412, 3.66, 1.146], [7.13, 5.679, 2.159], [4.781, 6.144, 3.439], [0.269, 6.841, 5.338], [2.609, 3.53, 2.519], [8.311, 6.936, 4.317], [3.905, 2.649, 7.445], [5.68, 9.144, 4.674], [8.779, 6.918, 7.078], [0.713, 9.072, 10.004], [1.458, 8.133, 7.303], [2.307, 8.162, 1.309], [8.751, 5.343, 0.026], [1.298, 2.422, 6.823], [8.957, 2.513, 0.108], [3.048, 2.065, 4.759]], "Si": [[6.349, 5.079, 8.668], [1.544, 1.921, 5.331], [5.399, 5.714, 1.911], [10.209, 2.152, 1.115], [0.982, 1.77, 8.279], [7.725, 3.499, 6.574]], "Ti": [[3.538, 1.807, 2.856], [4.18, 8.073, 0.474], [7.407, 2.113, 9.677], [8.793, 0.619, 7.104], [1.963, 6.81, 6.05], [6.641, 1.723, 2.69], [4.137, 0.836, 7.882], [1.135, 4.623, 3.233], [1.701, 10.207, 0.992], [1.012, 9.693, 3.831], [0.632, 7.366, 0.809], [10.338, 4.483, 10.118], [8.831, 9.29, 2.436], [4.808, 2.558, 5.63], [9.319, 7.767, 5.558], [9.37, 2.647, 4.16], [8.071, 5.253, 3.745], [7.493, 7.884, 7.878], [7.772, 6.795, 0.508], [4.986, 0.517, 0.372], [5.077, 8.759, 6.387], [2.265, 8.947, 8.644], [2.919, 6.988, 2.945], [9.343, 9.867, 9.748], [3.379, 4.407, 7.928], [5.217, 5.915, 5.343], [3.506, 3.955, 0.866], [5.834, 9.304, 2.923]]}}, "run_times": ["melt and quench on the learned potential PET-MAD-S 1.6 (with VASP's single points, to correct its pressure), 6 runs (99 to 102 atoms): 6,396 to 9,887 s each on 4 vCPUs (AMD EPYC).", "r²SCAN+rVV10 relaxation in VASP, 6 runs (99 to 102 atoms): 809 to 4,167 s each on 16 vCPUs (AMD EPYC, Intel Xeon).", "r²SCAN response to a field in VASP, 4 runs (99 to 102 atoms): 723 to 3,386 s each on 16 vCPUs (AMD EPYC, Intel Xeon).", "r²SCAN+rVV10 force constants in VASP, 4 runs (99 to 102 atoms): 733 to 1,431 s each on 16 vCPUs (AMD EPYC).", "r²SCAN+rVV10 elastic constants in VASP, 6 runs (99 to 102 atoms): 1,679 to 3,418 s each on 16 vCPUs (AMD EPYC).", "HSE06 levels in VASP, 4 runs (99 to 102 atoms): 245 to 322 s each on 16 vCPUs (AMD EPYC, Intel Xeon).", "r²SCAN optical spectrum in VASP, 4 runs (99 to 102 atoms): 316 to 838 s each on 16 vCPUs (AMD EPYC, Intel Xeon).", "r²SCAN response to a field in VASP (again, by damped steps, as the Born charges had missed their sum rule) (102 atoms): 7,454 s on 16 vCPUs (AMD EPYC)."]}